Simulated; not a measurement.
{"fragment": "Al(Me-amd)(CH3)2", "formula": "AlC6H15N2", "abbreviations": {"Me-amd": "N,N'-dimethylacetamidinate, C4H9N2"}, "face": "Ni₂Al₃(10-11)", "about": "Part of a network of reactions for the thermal atomic layer deposition of Ni2Al3 on itself. The slab was cut from the crystal at rev-vdW-DF2's lattice (a = 4.023, c = 4.895 Å), and is 8.5 Å thick, with its lowest 56% of atoms held and Al outermost. In rev-vdW-DF2 it had the lowest surface energy of 27 endings of 9 low-index faces that aren't polar, each in its smallest cell, at chemical potentials midway between those of the film's equilibria with its two neighbouring solids. In rev-vdW-DF2's tests of this slab with Cl, CO and an adatom, a finer k-mesh than the energies' moved an energy of adsorption by up to 0.01 eV (0.9%), a wider cell (where the site was the same) by 0.01 eV (0.9%), and more held layers by 0.04 eV (2.9%), where the percentages are of those energies' mean size.", "method": "Plane-wave PAW DFT. rev-vdW-DF2 made the structures and vibrations, from starts that learned potentials proposed, and r²SCAN+rVV10, optB88-vdW and RPBE are single points on those structures. optB88-vdW is close kin to rev-vdW-DF2, so their agreement shows little, and RPBE has no dispersion, so it binds large fragments too weakly. A star marks what is adsorbed. Each fragment is alone in its cell on a clean face, where a film that grows is crowded and rough. Energies are electronic, with no zero-point energy unless they say so. The slab is Al60Ni30, with its lowest 50 atoms held, in a cell of 1.21 nm² by 27.5 Å, with a dipole correction. Its k-mesh is 2×2 shifted for structures and 3×3 for energies, which are extrapolated from a Gaussian smearing of 0.2 eV. Each energy had a search for lower electronic states. rev-vdW-DF2's also tested for a magnet, and the other methods have spin only where it found one. Free molecules and solids were relaxed in rev-vdW-DF2 too, in cells and meshes of their own, and each method has one cutoff for them and the slab. Atoms count as bonded within 1.22 times the sum of their covalent radii plus 0.1 Å, and hollows of different stacking aren't told apart. Wavenumbers are with the slab held still, so by the reduced mass the stretch of a bond to one of its atoms is too low, by up to about half where that atom is much the lighter.", "search": "The learned potential PET-MAD relaxed 112 starts, which were made by docking it at random sites. It then tried 96 changes to the lowest. Another learned potential relaxed 144 more starts. DFT relaxed 5 of the proposed structures.", "known_errors": ["Against 9 binding energies of H, O and small molecules on Ru, Rh and Ir, derived from measurements, the mean absolute error was 0.33 eV (29% of the mean size) in rev-vdW-DF2, 0.49 (43%) in r²SCAN+rVV10, 0.33 (29%) in optB88-vdW and 0.29 (25%) in RPBE. In rev-vdW-DF2, all of them were too strong. RPBE's error is mostly that of NH₃ and two alkanes, which it binds too weakly or not at all. In rev-vdW-DF2, 7 differences between them of over 0.2 eV (0.61 on average) were 25% off, and 100% had the right sign. So rev-vdW-DF2 missed our pass mark (0.2 eV and 25%, with differences under 50% off and 85% right in sign). Trends between faces are barely tested. No measured case had a halogen, a precursor or a large ligand, or was on Mo or a compound.", "In all 26 whole reactions that were checked against tabulated enthalpies (of metal halides, carbonyls and RuO₄), all four methods put the way from the gaseous precursor to the film too far uphill, by a mean 1.6 to 1.9 eV a molecule (47% to 57% of the mean size). Their spread doesn't show this error, and how it's shared among the steps is unknown.", "A random 75 early fragments were searched again, about three times as hard and from another seed. In rev-vdW-DF2 that found a state over 0.1 eV lower (3% of a mean formation energy) in 6 of them, by at most 0.8 eV. The larger ones among them had had about 50 to 65 starts on PET-MAD, where later ones have 112."], "first_starts_that_became_something_else_on_PET-MAD": {"Al(Me-amd)(CH3)* + CH3*": 7}, "adsorption_energy_eV": {"reaction": "Al(Me-amd)(CH3)2(g) → Al(Me-amd)(CH3)2*", "rev-vdW-DF2": -2.27, "r²SCAN+rVV10": -2.42, "optB88-vdW": -2.42, "RPBE": -0.51, "range": "1.91 eV, 100% of their mean size (0.15 eV without RPBE)", "signs": "agree"}, "formation_energy_eV": {"reaction": "Al(solid) + 6 CH4(g) + 2 NH3(g) → Al(Me-amd)(CH3)2* + 7.5 H2(g)", "rev-vdW-DF2": 2.32, "r²SCAN+rVV10": 2.84, "optB88-vdW": 1.87, "RPBE": 5.13, "range": "3.26 eV, 107% of their mean size (0.97 eV without RPBE)", "signs": "agree"}, "desorption": {"about": "Whole, by detailed balance with an ideal gas, assuming that every collision sticks with no barrier, on 15 sites a nm². It may react sooner. The adsorbate's atoms vibrate harmonically on a rigid slab, with imaginary modes and those under 50 cm⁻¹ raised to that, which understates the entropy of what is loosely bound.", "°C": [200, 300, 400], "rev-vdW-DF2_zero_point_change_on_adsorbing_eV": 0.03, "free_energy_of_adsorption_at_10_Pa_eV": {"rev-vdW-DF2": [-0.57, -0.22, 0.13], "r²SCAN+rVV10": [-0.72, -0.37, -0.02], "optB88-vdW": [-0.73, -0.37, -0.02]}, "log10_rate_constant_per_s": {"rev-vdW-DF2": [-2.3, 1.9, 4.7], "r²SCAN+rVV10": [-3.9, 0.5, 3.6], "optB88-vdW": [-3.9, 0.5, 3.6], "range": [1.6, 1.4, 1.1]}, "unbound_at_this_structure_or_too_weakly_bound_for_a_rate_in": ["RPBE"]}, "in_rev-vdW-DF2": {"bonded": "N to 1 Al (×2); C to 1 Al", "bonds_to_the_slab_Å": {"N14–Al(s)": [2.01], "C15–Al(s)": [2.05], "N20–Al(s)": [2.01]}, "own_bonds_Å": {"Al1–C2": 1.99, "Al1–C6": 1.98, "Al1–N14": 1.98, "C10–N14": 1.48, "Al1–C15": 2.47, "N14–C15": 1.56, "C15–C16": 1.52, "Al1–N20": 1.98, "C15–N20": 1.56, "N20–C21": 1.48}, "bader_charge_e": -1.68, "bader_charges_e": {"Al1": 2.33, "C2": -0.72, "C6": -0.68, "C10": 0.29, "N14": -1.45, "C15": -0.12, "C16": 0.01, "N20": -1.45, "C21": 0.29}, "work_function_eV": {"clean": 3.87, "with_it": 3.74}, "largest_move_of_a_slab_atom_Å": 0.43, "wavenumbers_cm-1": "44 74 78 96 107 125 129 172 178 200 219 222 233 257 259 289 312 324 328 351 409 500 508 519 550 587 599 633 641 657 685 704 749 982 1016 1028 1048 1072 1102 1105 1125 1154 1174 1195 1346 1379 1383 1390 1395 1408 1409 1418 1423 1441 1442 1456 1457 2872 2874 2896 2916 2932 2955 2959 2960 2970 2992 2993 2995 2997 2999 3007", "poses_and_their_eV_above_it_on_the_structures_mesh": [["N to 1 Al (×2); C to 1 Al", 0.0], ["Al to 2 Al; N to 1 Al; C to 1 Al; N to 2 Al", 0.08], ["Al to 4 Al; C to 1 Al (×2); N to 2 Al; N to 1 Al", 0.17], ["Al to 4 Al and 1 Ni; C to 1 Al (×2); N to 2 Al; N to 1 Al", 0.37], ["Al to 4 Al and 1 Ni; C to 1 Al; N to 2 Al; C to 2 Al; N to 1 Al", 0.54]], "structure_Å": "Al1 0.00 0.00 3.07; C2 -1.02 -1.70 2.95; H3 -1.31 -2.20 2.02; H4 -0.43 -2.43 3.53; H5 -1.95 -1.52 3.52; C6 0.17 0.30 5.03; H7 0.72 1.19 5.38; H8 -0.83 0.34 5.48; H9 0.67 -0.58 5.49; C10 2.89 0.28 2.95; H11 2.74 0.60 3.99; H12 3.15 -0.79 2.96; H13 3.75 0.83 2.53; N14 1.67 0.44 2.12; C15 1.14 1.90 1.97; C16 1.70 2.85 3.03; H17 1.52 2.54 4.07; H18 2.79 2.95 2.88; H19 1.28 3.85 2.88; N20 -0.40 1.68 2.12; C21 -1.12 2.68 2.95; H22 -0.77 2.70 3.99; H23 -2.19 2.40 2.96; H24 -1.04 3.70 2.53; Al(s) 2.00 -0.28 0.27; Al(s) 1.54 2.57 0.07; Al(s) -1.19 1.63 0.27"}, "run_times": ["a search for a fragment's poses with the learned potential PET-MAD (114 atoms): 1,135 s on 16 vCPUs (Intel Xeon).", "relaxations with a learned potential, and not DFT (114 atoms): 13 s on one shared H100.", "rev-vdW-DF2 relaxation of a slab, 6 runs (90 to 114 atoms): 31 to 460 s each on 16 vCPUs (AMD EPYC, Intel Xeon).", "rev-vdW-DF2 single point on a slab, with a search for lower electronic states, 4 runs (90 to 114 atoms): 22 to 614 s each on 16 vCPUs (AMD EPYC, Intel Xeon).", "r²SCAN+rVV10 single point on a slab, with a search for lower electronic states, 2 runs (90 to 114 atoms): 129 to 209 s each on 16 vCPUs (AMD EPYC, Intel Xeon).", "optB88-vdW single point on a slab, with a search for lower electronic states, 2 runs (90 to 114 atoms): 72 to 123 s each on 16 vCPUs (Intel Xeon).", "RPBE single point on a slab, with a search for lower electronic states, 2 runs (90 to 114 atoms): 40 to 205 s each on 16 vCPUs (AMD EPYC, Intel Xeon).", "rev-vdW-DF2 force constants of an adsorbate by finite differences in the DFT code, 4 runs (114 atoms): 463 to 842 s each on 16 vCPUs (AMD EPYC, Intel Xeon)."]}